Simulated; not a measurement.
{"formula": "CrNbF6", "space_group": "I4/mmm", "property": "vacancy", "of": {"defect": "Cr vacancy", "charge": 0}, "method": {"name": "r²SCAN+U (U = 1 eV on Cr) supercell, relaxed in a fixed cell", "program": "dft", "known_error": ""}, "notes": ["It is in an antiferromagnetic supercell of 64 atoms that repeats every 11.3 Å.", "With a U, the energy of elemental Cr has a shift that is fitted to measured formation enthalpies.", "In the compound the chemical potential of Cr is at most its element's, and wherever it is lower, the vacancy costs less by as much.", "Only the neutral defect was calculated, though in a crystal with a gap a charged one may cost less.", "The remaining notes are on the crystal's structure and ground state.", "A real form can lie above another if it is made at high pressure or temperature. DFT can also misrank two forms, as r²SCAN puts rutile above anatase, and hcp Co above bcc.", "r²SCAN+U can choose the wrong magnetic order, or give one to a crystal that really has none."], "caution": "Some of these results are doubtful; see the notes after them.", "structure": {"cell": {"a": 5.659, "c": 8.593}, "sites": [["Cr", "2a", 0, 0, 0], ["Nb", "2b", 0, 0, 0.5], ["F", "4e", 0, 0, 0.2776], ["F", "8h", 0.2474, 0.2474, 0]], "relaxed_in": "r²SCAN+U (U = 1 eV on Cr)", "starting_structure": "a calculated one from the Materials Project"}, "values": {"formation_energy_with_its_atom_put_in_its_element_eV": 1.15, "element_as": "Cr's fitted energy", "change_of_net_moment_muB": null}, "ground_state": {"method": "r²SCAN+U", "program": "dft", "energy_above_hull_meV_per_atom": 41, "magnetic_order": "antiferromagnetic"}, "notes_on_the_results": {"notes": ["Relaxing moves the nearest atoms: 4 F by 0.20 Å outwards on average. The distances that shorten by 0.4 Å or more, to under 3.6 Å, are 2 F–F from 4.03 to 3.58 Å.", "It has a net moment of 2.36 μB. This cell's electrons don't divide between the spins in whole numbers, as a lone defect's would, so its moment is unsure. The crystal's gap in r²SCAN+U is 0.93 eV, and the vacancy leaves 3.0 empty states in it, about 0.6 eV above the valence band, and 2.0 empty states about 0.1 eV above the valence band. Further empty levels lie down to about 0.2 eV under the conduction band.", "If Cr's charge in the crystal is +2, as was assumed, its vacancy leaves two holes. A U can hold them on single atoms, so relaxations were started with them on chosen atoms, and with none chosen. In the lowest, no single atom with a U takes up much of them. Every start ended in that state. No start put a lone hole on a single anion. Other placements may be lower.", "The vacancy is set against the supercell relaxed without it, which lies 0.06 eV under the undistorted crystal. A learned potential (PET-OMat) finds the crystal itself ready to distort, as DFT does, so DFT started from the undistorted crystal. There was no general search for other minima, and one may be lower. Four further starting structures for DFT had a new bond between two of the vacancy's anions, or one anion moved into the empty site. One of the first kind gave the lowest form, though those anions moved apart again. Its lead over the other forms may include the crystal's own gain. Also relaxed: the same site from the undistorted crystal, 0.08 eV higher (its largest move is F's 0.15 Å).", "The remaining notes are on the crystal's structure and ground state.", "Another structure of this formula, one built by analogy with a form of NbVF₆, in space group P-1, lies 9 meV per atom below the crystal.", "The crystal has moments on Nb, which has no U, and in our tests on such compounds the gap in r²SCAN+U was typically a third of HSE06's."]}, "run_times": {"this_property": ["The learned potential PET-OMat, relaxations of a supercell with a vacancy (63 atoms, 1 defect position): 1.8 min on 16 vCPUs (AMD EPYC).", "r²SCAN+U relaxation in a fixed cell, 16 runs (2×2×2 k-mesh, spin-polarised): from 37 s (63 atoms, 8 steps) to 6.0 min (63 atoms, 21 steps) on 16 vCPUs (AMD EPYC), summing to 48 min.", "r²SCAN+U single point (16 atoms, 32 k-points, spin-polarised): 12 s on 4 vCPUs (AMD EPYC).", "r²SCAN+U single point, 4 runs (spin-polarised): from 10 s (16 atoms, 300 k-points) to 6.0 min (63 atoms, 75 k-points) on 16 vCPUs (AMD EPYC), summing to 12 min.", "Together these used 17 vCPU-hours.", "Its runs, timed or not, include those on the perfect crystal, but not any shared ones behind its element's energy."]}}